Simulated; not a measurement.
{"formula": "La2Os2Cl", "space_group": "P6_3/mmc", "property": "relaxed structure and formation energy", "method": {"name": "r²SCAN+rVV10", "program": "dft"}, "notes": ["A learned potential took the relaxation's first steps, and DFT finished it. No distortion of lower symmetry was looked for, except any that an order of spins or orbitals brings, so the crystal may be unstable against one.", "The values with spin–orbit coupling rest on a further run, with no atom moved. All the others leave it out.", "The hull is built from a list of measured and predicted phases of these elements, in the same method. Most of those were relaxed by a learned potential and then loosely by DFT, which in a few left the potential's cell as it was.", "In our tests the cohesive energies of 22 transition metals missed by 0.4 eV per atom on average, and a compound carries its elements' errors in proportion.", "The states at the Fermi level are averaged over about 0.1 eV.", "The formation energy is relative to double hcp La, hcp Os and Cl₂ molecules.", "Our list of phases has no other structure of this formula, so none was compared."], "values": {"formation_energy_eV_per_atom": -0.889, "energy_above_hull_meV_per_atom": 0, "cohesive_energy_eV_per_atom": 6.28, "band_gap_eV": 0.0, "states_at_fermi_level_per_eV_per_atom": 0.6, "unenhanced_sommerfeld_coefficient_mJ_per_K2_per_mol_of_atoms": 1.41, "density_g_per_cm3": 8.9, "volume_Å3_per_atom": 25.89, "magnetic_order": "none", "formation_energy_with_spin_orbit_eV_per_atom": -0.894, "band_gap_with_spin_orbit_eV": 0.0, "states_at_fermi_level_with_spin_orbit_per_eV_per_atom": 0.62, "dimensions_of_bonding": 3, "is_polar": false, "nearest_neighbours_Å": {"Os–Os": 2.48, "La–Os": 3.02, "La–Cl": 3.27}, "neighbours": {"La": "6 Os (3 at 3.02 and 3 at 3.30 Å) and 3 Cl at 3.27 Å", "Os": "3 Os at 2.48 Å and 6 La (3 at 3.02 and 3 at 3.30 Å)", "Cl": "6 La at 3.27 Å [ClLa₆ trigonal prism]"}, "lowest_mixture_of_other_formulas": [{"formula": "La3OsCl3", "space_group": "I4_132", "share_of_atoms": 0.467, "formation_energy_eV_per_atom": -1.76, "structure_is_by_analogy": true}, {"formula": "La2Os", "space_group": "Pnma", "share_of_atoms": 0.3, "formation_energy_eV_per_atom": -0.157, "structure_is_from": "OQMD"}, {"formula": "Os", "share_of_atoms": 0.233}], "energy_above_that_mixture_meV_per_atom": -21}, "structure": {"cell": {"a": 4.226, "c": 16.741}, "sites": [["La", "4e", 0, 0, 0.1196], ["Os", "4f", "1/3", "2/3", 0.513], ["Cl", "2c", "1/3", "2/3", 0.25]], "relaxed_in": "r²SCAN+rVV10", "before_relaxation": {"source": "a calculated one, made by putting other elements into a structure from the Materials Project or the Crystallography Open Database and relaxing it with the learned potential PET-OMat", "space_group": "P6_3/mmc", "cell": {"a": 4.294, "c": 16.756}, "sites": [["La", "4e", 0, 0, 0.1179], ["Os", "4f", "1/3", "2/3", 0.5095], ["Cl", "2c", "1/3", "2/3", 0.25]]}}, "notes_on_the_results": {"notes": ["Through its 3 Cl, La shares a face with 1 La, and corners with 12 La (La–Cl–La 80 to 136°). That count leaves out Os.", "The relaxed crystal is itself among the listed phases, one built by analogy with a form of La₂Os₂I.", "No lower state came from starting with parallel or opposed spins. The first, coarse run had moments, which died in the relaxation."], "on_the_method": {"known_error": "On compounds with a large volume per atom in our tests, it missed measured formation enthalpies by 0.06 eV per atom and volumes by 1.7% on average. Its competing phases and elements may have used any of our builds. Put on one zero, their energies agreed within 0.13 meV per atom in nine of ten, but about one magnetic run in fifty ended in another state."}}, "run_times": {"relaxation_and_ground_state": ["The learned potential PET-MAD, first guess at the structure, which DFT may not use (10 atoms): 9 s on 4 vCPUs (Intel Xeon).", "r²SCAN+rVV10 single point, 8 runs (10 atoms): from 5 s (300 k-points, light settings) to 14 s (243 k-points, spin-polarised, light settings) on 4 vCPUs (AMD EPYC), summing to 71 s.", "r²SCAN+rVV10 single point, 3 runs (spin-polarised, light settings): from 10 s (10 atoms, 243 k-points) to 15 s (20 atoms, 150 k-points) on 16 vCPUs, summing to 37 s.", "r²SCAN+rVV10 relaxation, 3 runs (10 atoms): from 9 s (432 k-points, 5 steps) to 18 s (243 k-points, spin-polarised, 8 steps) on 16 vCPUs (AMD EPYC), summing to 41 s.", "r²SCAN+rVV10 single point with band energies (10 atoms, 243 k-points, bands at 96 k-points): 7 s on 16 vCPUs (AMD EPYC).", "r²SCAN+rVV10 single point with density of states (10 atoms, 98 k-points, 784-point k-mesh for the density of states): 6 s on 16 vCPUs (AMD EPYC).", "r²SCAN+rVV10+SOC single point with density of states (10 atoms, 98 k-points, 784-point k-mesh for the density of states): 17 s on 16 vCPUs (AMD EPYC).", "Together these used 34 vCPU-minutes."]}}